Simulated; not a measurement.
{"formula": "Ca4Ti4GeSi3O20", "space_group": "P1", "property": "electronic permittivity and Born charges", "method": {"name": "HSE06 perturbation theory, with the ions held, on the structure from r²SCAN", "program": "dft", "known_error": "In our tests of HSE06 on 19 crystals without moments, the electronic permittivity was typically 2% from the measured one, and at worst 35% too low."}, "notes": ["The indices and the reflectance, at normal incidence, hold well below the gap and above the vibrations, and the polarisability is by Clausius and Mossotti's relation. A single permittivity is a mean over directions, and the single index and the reflectance follow from the mean electronic permittivity. The principal indices are listed lowest first, and the birefringence is their spread.", "Tensors have x along a and y in the plane of a and b, and a Born tensor is that of the atom at its site's listed position, with a row for each direction of the field. An element's sites are numbered in the structure's order.", "The structure's stability wasn't tested in HSE06.", "The remaining notes are on the crystal's structure and ground state.", "The crystal's structure is within 0.1 Å of space group P2.", "In a wide-gap oxide of Ti, V, Nb, Ta, Mo or W, the gap in r²SCAN is typically 0 to 15% below the measured edge of absorption, by our tests."], "caution": "Some of these results are doubtful; see the notes after them.", "values": {"electronic_permittivity": 3.84, "refractive_index": 1.96, "principal_refractive_indices": [1.896, 1.909, 2.072], "birefringence": 0.176, "reflectance_below_the_gap": 0.105, "electronic_polarisability_Å3_per_formula_unit": 43.3, "electronic_permittivity_tensor": [[3.67, -0.21, 0], [-0.21, 4.22, 0], [0, 0, 3.64]], "born_charges_e": [{"site": "Ca1", "mean": 2.45, "tensor": [[2.45, 0.13, 0], [0.17, 2.18, -0.01], [0, 0, 2.73]]}, {"site": "Ca2", "mean": 2.46, "tensor": [[2.46, 0.09, 0], [0.16, 2.27, 0.01], [0, 0, 2.65]]}, {"site": "Ca3", "mean": 2.45, "tensor": [[2.54, 0.21, -0.02], [0.17, 2.19, 0.06], [0, 0, 2.64]]}, {"site": "Ca4", "mean": 2.47, "tensor": [[2.46, 0.12, 0.02], [0.17, 2.21, -0.06], [0, 0, 2.75]]}, {"site": "Ti1", "mean": 6.02, "tensor": [[5.44, -1.35, -0.04], [-0.76, 7.77, 1.1], [0.33, 0.12, 4.87]]}, {"site": "Ti2", "mean": 6.02, "tensor": [[5.44, -1.35, 0.05], [-0.76, 7.77, -1.1], [-0.33, -0.12, 4.87]]}, {"site": "Ti3", "mean": 5.94, "tensor": [[5.6, -1.25, 0.11], [-0.61, 7.51, -1.19], [-0.52, -0.12, 4.69]]}, {"site": "Ti4", "mean": 5.94, "tensor": [[5.6, -1.25, -0.12], [-0.62, 7.52, 1.18], [0.52, 0.12, 4.69]]}, {"site": "Ge", "mean": 3.57, "tensor": [[3.37, 0.68, 0.01], [-0.2, 3.44, -0.03], [-0.01, -0.02, 3.88]]}, {"site": "Si1", "mean": 3.65, "tensor": [[3.41, 0.79, -0.01], [-0.25, 3.49, 0.04], [0.01, 0.02, 4.07]]}, {"site": "Si2", "mean": 3.58, "tensor": [[3.37, 0.74, 0.02], [-0.22, 3.45, -0.03], [0, 0, 3.94]]}, {"site": "Si3", "mean": 3.63, "tensor": [[3.41, 0.78, -0.01], [-0.22, 3.46, 0.03], [0.01, 0, 4.01]]}, {"site": "O1", "mean": -3.16, "tensor": [[-1.95, 1.99, 0.01], [1.91, -5.65, -0.03], [0.01, -0.01, -1.88]]}, {"site": "O2", "mean": -3.13, "tensor": [[-1.99, 1.97, -0.01], [1.92, -5.53, 0.03], [0, 0.01, -1.88]]}, {"site": "O3", "mean": -2.2, "tensor": [[-1.81, 0.14, -0.22], [0.19, -1.99, 0.71], [-0.16, 0.73, -2.78]]}, {"site": "O4", "mean": -2.17, "tensor": [[-1.82, 0.13, 0.24], [0.11, -1.97, -0.7], [0.09, -0.67, -2.72]]}, {"site": "O5", "mean": -2.31, "tensor": [[-2.94, -0.9, 0.66], [-0.7, -1.91, 0.4], [0.71, 0.37, -2.06]]}, {"site": "O6", "mean": -2.26, "tensor": [[-2.95, -0.79, -0.6], [-0.76, -1.85, -0.38], [-0.7, -0.27, -1.97]]}, {"site": "O7", "mean": -2.28, "tensor": [[-2.83, -0.87, -0.67], [-0.71, -1.93, -0.4], [-0.69, -0.36, -2.09]]}, {"site": "O8", "mean": -2.3, "tensor": [[-2.89, -0.92, 0.67], [-0.73, -1.94, 0.4], [0.74, 0.4, -2.09]]}, {"site": "O9", "mean": -2.18, "tensor": [[-1.83, 0.14, -0.24], [0.18, -1.97, 0.66], [-0.18, 0.71, -2.74]]}, {"site": "O10", "mean": -2.16, "tensor": [[-1.82, 0.14, 0.21], [0.19, -1.97, -0.68], [0.19, -0.69, -2.7]]}, {"site": "O11", "mean": -3.1, "tensor": [[-1.96, 1.78, -0.05], [1.88, -5.43, 0.14], [-0.02, 0.06, -1.91]]}, {"site": "O12", "mean": -3.05, "tensor": [[-1.96, 1.88, 0.05], [1.79, -5.33, -0.13], [0.02, -0.06, -1.86]]}, {"site": "O13", "mean": -2.16, "tensor": [[-1.82, 0.15, -0.24], [0.2, -2.01, 0.74], [-0.2, 0.72, -2.67]]}, {"site": "O14", "mean": -2.18, "tensor": [[-1.83, 0.15, 0.26], [0.19, -2.0, -0.72], [0.19, -0.74, -2.7]]}, {"site": "O15", "mean": -2.31, "tensor": [[-2.87, -0.92, -0.66], [-0.74, -1.96, -0.43], [-0.75, -0.41, -2.09]]}, {"site": "O16", "mean": -2.29, "tensor": [[-2.82, -0.88, 0.66], [-0.72, -1.96, 0.43], [0.7, 0.37, -2.09]]}, {"site": "O17", "mean": -2.27, "tensor": [[-2.91, -0.83, 0.6], [-0.83, -1.91, 0.42], [0.74, 0.32, -2.0]]}, {"site": "O18", "mean": -2.32, "tensor": [[-2.9, -0.95, -0.67], [-0.76, -1.97, -0.45], [-0.75, -0.42, -2.09]]}, {"site": "O19", "mean": -2.17, "tensor": [[-1.82, 0.13, -0.24], [0.13, -1.97, 0.71], [-0.1, 0.68, -2.71]]}, {"site": "O20", "mean": -2.2, "tensor": [[-1.82, 0.13, 0.23], [0.21, -2.0, -0.72], [0.16, -0.75, -2.78]]}]}, "structure": {"cell": {"a": 6.599, "b": 7.066, "c": 8.742, "alpha": 90.02, "beta": 89.99, "gamma": 113.81}, "sites": [["Ca", "1a", 0, 0, 0], ["Ca", "1a", -0.0002, 0.5005, 0.6539], ["Ca", "1a", 0.5004, 0.9967, 0.4959], ["Ca", "1a", 0.5003, 0.497, 0.1569], ["Ti", "1a", -0.0013, 0.2523, 0.3237], ["Ti", "1a", 0.0009, 0.7489, 0.3231], ["Ti", "1a", 0.4978, 0.7426, 0.8293], ["Ti", "1a", 0.5023, 0.246, 0.8262], ["Ge", "1a", 0.0004, 0.9999, 0.6447], ["Si", "1a", 0.0001, 0.4996, 0.0062], ["Si", "1a", 0.4997, 0.4988, 0.508], ["Si", "1a", 0.4998, 0.9988, 0.1447], ["O", "1a", -0.0003, 0.4995, 0.3937], ["O", "1a", -0.0003, 0.9994, 0.2588], ["O", "1a", 0.0999, 0.3663, 0.113], ["O", "1a", 0.1097, 0.8569, 0.5345], ["O", "1a", 0.1848, 0.6587, 0.8908], ["O", "1a", 0.1896, 0.1731, 0.7719], ["O", "1a", 0.3129, 0.3405, 0.3923], ["O", "1a", 0.3143, 0.8393, 0.2599], ["O", "1a", 0.3997, 0.1322, 0.0392], ["O", "1a", 0.4007, 0.6324, 0.6149], ["O", "1a", 0.4995, 0.4993, 0.8994], ["O", "1a", 0.4998, 0.9994, 0.7568], ["O", "1a", 0.5988, 0.365, 0.6143], ["O", "1a", 0.6004, 0.8656, 0.0396], ["O", "1a", 0.6849, 0.1588, 0.26], ["O", "1a", 0.6863, 0.6581, 0.3927], ["O", "1a", 0.8111, 0.8263, 0.7714], ["O", "1a", 0.815, 0.3409, 0.8907], ["O", "1a", 0.8907, 0.1426, 0.5347], ["O", "1a", 0.8998, 0.6325, 0.1131]], "relaxed_in": "r²SCAN", "starting_structure": "a calculated one from the Materials Project"}, "ground_state": {"method": "r²SCAN", "program": "dft", "energy_above_hull_meV_per_atom": 1, "magnetic_order": "none"}, "notes_on_the_results": {"notes": ["Those differ slightly, which adds to the error of any difference between the runs, and can by itself fail a check.", "The field's k-mesh was a little too coarse. So HSE06's response is corrected by two thirds of the change that r²SCAN shows from that mesh to a converged one, since HSE06's electronic permittivity changed by about that share in our tests. Uncorrected, the mean electronic permittivity is 3.81."]}, "run_times": {"this_property": ["HSE06 single point (32 atoms, 8 k-points): 20 s on 16 vCPUs (AMD EPYC).", "HSE06 DFPT permittivity and Born charges with their ground state (32 atoms, 8 k-points): 12 min on 16 vCPUs (Intel Xeon).", "r²SCAN DFPT permittivity and Born charges with their ground state (32 atoms, 8 k-points): 1.9 min on 16 vCPUs (Intel Xeon).", "r²SCAN DFPT permittivity and Born charges with their ground state (32 atoms, 24 k-points, further k-points of its own for the field's response): 88 s on 16 vCPUs (Intel Xeon).", "Together these used 4.3 vCPU-hours."]}}